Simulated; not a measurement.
{"formula": "Nb2Au", "space_group": "Fmmm", "property": "orbital make-up of the electronic states", "method": {"name": "r²SCAN, with Löwdin's projections of the states", "program": "our DFT code", "known_error": "In our tests on 61 crystals, our DFT code and VASP agreed within 0.05 eV on a centre and 1 point on a share nine times in ten, but another choice of orbitals often changes a share by 10 to 60% of itself, and typically moves a centre by 0.1 eV, or by 0.3 for an early metal's d and 0.7 for a metal's p."}, "notes": ["Our DFT code projects the states on free atoms' orbitals, made orthogonal by Löwdin's method, and our own script averages over energy, so counts and shares are approximate.", "A shell's centre is the mean energy of the middle 80% of its filled states, over all its element's atoms, and its marks are the means around their 10% and 90% points. Its count includes its share of the bonds, so a formally empty shell has one too.", "Energies are from the Fermi level, and states are counted down to −12 eV, or −17 for Nb 4d. A shell may have gaps between its marks, so its centre is a mean and needn't be a level. Weight in a distant band can pull a mark far out, and the centre too.", "Densities of states are of both spins, and are converged to about 5%, except beside narrow peaks and in dips. Those at the Fermi level are averaged over about 0.1 eV, so beside a steep edge they take in its tail.", "The rest of the states lies in shells that aren't named, such as most elements' outer s, or in no orbital, as between the atoms. Most metals' empty p shells aren't projected on, so their neighbours' counts and shares take in part of that weight.", "These states are calculated without spin–orbit coupling, which would split Au 5d."], "structure": {"cell": {"a": 3.607, "b": 4.295, "c": 13.634}, "sites": [["Nb", "8i", 0, 0, 0.3335], ["Au", "4a", 0, 0, 0]], "relaxed_in": "r²SCAN", "starting_structure": "a calculated one from the Alexandria database"}, "values": {"filled_shells": {"Nb 4d": {"electrons_per_atom": 4.3, "centre_eV": -1.97, "lower_mark_eV": -4.7, "upper_mark_eV": -0.5}, "Au 5d": {"electrons_per_atom": 9.5, "centre_eV": -5.27, "lower_mark_eV": -6.6, "upper_mark_eV": -3.1}}, "states_at_the_fermi_level_per_eV_per_atom": 0.65, "mean_states_per_eV_per_atom_in_ranges_from_the_fermi_level": {"−1.5 to 0 eV": 0.89, "−0.3 to 0 eV": 0.62, "0 to 0.3 eV": 0.57, "0 to 1.5 eV": 0.63}, "shares_at_the_fermi_level_percent": {"Nb 4d": 70, "Au 5d": 8, "the rest": 23}, "states_at_the_fermi_level_per_eV_per_atom_of_its_element": {"Nb 4d": 0.68, "Au 5d": 0.15}}, "ground_state": {"method": "r²SCAN", "program": "our DFT code", "energy_above_hull_meV_per_atom": 8, "magnetic_order": "none"}, "notes_on_the_results": {"notes": ["Within 1.5 eV of the Fermi level the density of states, per eV and atom and averaged over about 0.1 eV, is highest (1.21) at −1.45 eV. It stays above half of that from −2.98 to −0.38 eV, which reaches beyond those 1.5 eV. Within 1.5 eV of the Fermi level it is lowest (0.52) at +0.25 eV."]}, "run_times": {"this_property": ["Our DFT code, r²SCAN single point with density of states (3 atoms, 13×13×13 k-mesh, 24×24×24 k-mesh for the density of states): 12 s on 16 vCPUs (AMD EPYC)."]}}